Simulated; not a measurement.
{"formula": "Y3NiIn3Si2", "space_group": "P-62m", "property": "plasma frequency and Fermi velocity", "method": {"name": "r²SCAN", "program": "The DFT code and BoltzTraP2 26.3.1", "known_error": "In our tests on 28 metals, its plasma frequencies missed the measured ones by 13% in the median and were mostly too high, most of all in the magnets Fe and FeSn, at 1.7 and 2.6 times the measured."}, "notes": ["BoltzTraP2 interpolated the bands from 108 irreducible k-points. The sums over the Fermi surface are at 300 K, without spin–orbit coupling. The plasma frequency is Drude's, unscreened. All electrons are taken to have one mean free path λ, which isn't calculated. Correlations that make electrons heavier are left out."], "values": {"plasma_frequency_eV": 3.19, "rms_fermi_velocity_1e5_m_per_s": 4.15, "resistivity_times_mean_free_path_1e-16_ohm_m2": 22.0, "lowest_plasma_frequency_eV": 2.78, "highest_plasma_frequency_eV": 3.37, "resistivity_times_mean_free_path_along_best_axis_1e-16_ohm_m2": 19.7, "resistivity_times_mean_free_path_along_worst_axis_1e-16_ohm_m2": 28.9}, "structure": {"cell": {"a": 7.196, "c": 4.224}, "sites": [["Y", "3f", 0.4046, 0, 0], ["Ni", "1a", 0, 0, 0], ["In", "3g", 0.7577, 0, 0.5], ["Si", "2d", "1/3", "2/3", 0.5]], "relaxed_in": "r²SCAN", "starting_structure": "a calculated one from the Alexandria database"}, "ground_state": {"method": "r²SCAN", "program": "dft", "energy_above_hull_meV_per_atom": 96, "magnetic_order": "none"}, "notes_on_the_results": {"notes": ["The plasma frequency is 3.37 eV in the ab plane and 2.78 along c, with a root mean square of 3.19. On their own k-mesh, these sums have 0.47 states per eV and atom at the Fermi level.", "The resistivity times λ is 19.7 × 10⁻¹⁶ Ω m² in the ab plane and 28.9 along c, with a harmonic mean of 22.0."]}, "run_times": {"this_property": ["r²SCAN single point with band energies, 2 runs (9 atoms, 324 k-points): 18 s (bands at 48 k-points) and 35 s (bands at 108 k-points) on 4 vCPUs (AMD EPYC).", "r²SCAN single point with band energies (9 atoms, 324 k-points, bands at 320 k-points): 20 s on 16 vCPUs (AMD EPYC).", "BoltzTraP2, band interpolation and Boltzmann transport, 2 runs (9 atoms, 5 bands): 3 s (48 irreducible k-points) and 3 s (108 irreducible k-points) on 4 vCPUs (AMD EPYC).", "Together these used 9.3 vCPU-minutes."]}}